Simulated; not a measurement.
{"formula": "Pd2Pt", "space_group": "I4/mmm", "property": "band gap", "method": {"name": "HSE06, without phonons or spin–orbit coupling", "program": "dft", "known_error": "In our tests HSE06 closed several narrow gaps, of up to 0.3 eV, and an optical one of 0.75 eV. A zero can also be false where the real crystal has a lower symmetry."}, "notes": ["The remaining notes are on the crystal's structure and ground state.", "The magnetic orders were compared without spin–orbit coupling, which is strong on Pt, and can change which is lowest."], "caution": "The crystal's structure or ground state is in some doubt; see the notes after the results.", "structure": {"cell": {"a": 2.763, "c": 11.838}, "sites": [["Pd", "4e", 0, 0, 0.3333], ["Pt", "2a", 0, 0, 0]], "relaxed_in": "r²SCAN", "starting_structure": "a calculated one from the Alexandria database"}, "values": {"band_gap_eV": 0.0}, "ground_state": {"method": "r²SCAN", "program": "dft", "energy_above_hull_meV_per_atom": 12, "band_gap_eV": 0.0, "band_gap_with_spin_orbit_eV": 0.0, "magnetic_order": "ferromagnetic"}, "notes_on_the_results": {"notes": ["Neither spin has a gap at the Fermi level in HSE06.", "The remaining notes are on the crystal's structure and ground state.", "DFT often gives a metal weak moments that the real one lacks, so this one's may not be real.", "Spin–orbit coupling takes the ground state's largest spin moment from 0.43 to 0.27 μB."]}, "run_times": {"this_property": ["HSE06 single point with band energies (3 atoms, 512 k-points, bands at 6 k-points, spin-polarised): 59 min on 16 vCPUs (AMD EPYC).", "HSE06 single point (3 atoms, 512 k-points, spin-polarised): 50 min on 16 vCPUs (AMD EPYC).", "Together these used 29 vCPU-hours."]}}